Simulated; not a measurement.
{"series": "Ions by the loss of NEtMe from Si(NEtMe)X3, in the gas", "what_changes": "the ligand X", "about": "These values are gathered from the members' own records, and the series may have further members that aren't given here. A pair of members is compared in the methods that have both. The methods disagree on it if two put it in opposite orders, each by more than any stated margin, and it's otherwise too close to tell if one is within that margin. Signs are counted likewise. A percentage is null where the mean size is within the margin. Agreement between methods doesn't show that they're right.", "quantities": [{"quantity": "the threshold at 0 K of dissociative attachment, with the electron on what is lost, in eV", "methods_and_checks": ["A threshold is the least energy that an electron has to bring for the parts at rest, with no barrier or resonance calculated, and a negative one means that the step gives out energy. Single points in PySCF, in a triple-zeta basis with diffuse functions (quadruple zeta for CCSD(T)), on ωB97X-D3(BJ) structures, with a shared spin–orbit shift and, unless the value is vertical, zero-point energy. A member may never have been made. Each ion has the lowest form that any start reached. Other isomers weren't searched for, and may lie lower. Thresholds of attachment aren't checked against measurements."], "members": [{"member": "e⁻ + SiH3(NEtMe) → SiH3 + NEtMe⁻ (X = H)", "ωB97M-V": 3.24, "PBE0-D3(BJ)": 3.08, "r²SCAN-D4": 2.9, "B2GP-PLYP-D3(BJ)": 3.19, "CCSD(T)": 3.18}, {"member": "e⁻ + SiMe3(NEtMe) → SiMe3 + NEtMe⁻ (X = Me)", "ωB97M-V": 3.54, "PBE0-D3(BJ)": 3.31, "r²SCAN-D4": 3.16, "B2GP-PLYP-D3(BJ)": 3.44, "CCSD(T)": 3.47}, {"member": "e⁻ + SiF3(NEtMe) → SiF3 + NEtMe⁻ (X = F)", "ωB97M-V": 3.99, "PBE0-D3(BJ)": 3.8, "r²SCAN-D4": 3.65, "B2GP-PLYP-D3(BJ)": 3.92, "CCSD(T)": 3.96}, {"member": "e⁻ + SiCl3(NEtMe) → SiCl3 + NEtMe⁻ (X = Cl)", "ωB97M-V": 3.63, "PBE0-D3(BJ)": 3.43, "r²SCAN-D4": 3.25, "B2GP-PLYP-D3(BJ)": 3.58, "CCSD(T)": 3.62}, {"member": "e⁻ + Si(NMe2)3(NEtMe) → Si(NMe2)3 + NEtMe⁻ (X = NMe2, dimethylamido)", "ωB97M-V": 3.75, "PBE0-D3(BJ)": 3.49, "r²SCAN-D4": 3.29, "B2GP-PLYP-D3(BJ)": 3.63}, {"member": "e⁻ + Si(NEtMe)(OMe)3 → Si(OMe)3 + NEtMe⁻ (X = OMe, methoxo)", "ωB97M-V": 3.87, "PBE0-D3(BJ)": 3.64, "r²SCAN-D4": 3.47, "B2GP-PLYP-D3(BJ)": 3.77}], "agreement": {"margin": 0.05, "all methods": {"on_each_member's_sign": {"agree": 6, "disagree": 0}, "on_each_pair's_order": {"agree": 14, "disagree": 0, "too_close_to_tell": 1}}, "PBE0-D3(BJ) against ωB97M-V": {"on_each_member's_sign": {"agree": 6, "disagree": 0}, "on_each_pair's_order": {"agree": 15, "disagree": 0}, "mean_difference": -0.212, "mean_absolute_difference_as_percent_of_the_mean_size": 5.8, "mean_absolute_difference_in_changes_between_members_as_percent_of_their_mean_size": 13.4}, "r²SCAN-D4 against ωB97M-V": {"on_each_member's_sign": {"agree": 6, "disagree": 0}, "on_each_pair's_order": {"agree": 14, "disagree": 0, "too_close_to_tell": 1}, "mean_difference": -0.383, "mean_absolute_difference_as_percent_of_the_mean_size": 10.4, "mean_absolute_difference_in_changes_between_members_as_percent_of_their_mean_size": 16.0}, "B2GP-PLYP-D3(BJ) against ωB97M-V": {"on_each_member's_sign": {"agree": 6, "disagree": 0}, "on_each_pair's_order": {"agree": 14, "disagree": 0, "too_close_to_tell": 1}, "mean_difference": -0.0817, "mean_absolute_difference_as_percent_of_the_mean_size": 2.2, "mean_absolute_difference_in_changes_between_members_as_percent_of_their_mean_size": 10.9}, "CCSD(T) against ωB97M-V": {"on_each_member's_sign": {"agree": 4, "disagree": 0}, "on_each_pair's_order": {"agree": 6, "disagree": 0}, "mean_difference": -0.0425, "mean_absolute_difference_as_percent_of_the_mean_size": 1.2, "mean_absolute_difference_in_changes_between_members_as_percent_of_their_mean_size": 9.0}}}, {"quantity": "the threshold at 0 K of dissociative ionisation, in eV", "methods_and_checks": ["A threshold is the least energy that an electron has to bring for the parts at rest, with no barrier or resonance calculated, and a negative one means that the step gives out energy. Single points in PySCF, in a triple-zeta basis with diffuse functions (quadruple zeta for CCSD(T)), on ωB97X-D3(BJ) structures, with a shared spin–orbit shift and, unless the value is vertical, zero-point energy. A member may never have been made. Each ion has the lowest form that any start reached. Other isomers weren't searched for, and may lie lower. The check that follows covers only the members that are marked as within it. On 16 measured thresholds of dissociative ionisation (of halomethanes, three hydrides and three carbonyls), ωB97M-V is off by a mean of 0.25 eV (2.1%), which passes the limit of 3% that was set beforehand, as do its trends."], "members": [{"member": "e⁻ + SiH3(NEtMe) → SiH3⁺ + NEtMe + 2 e⁻ (X = H)", "ωB97M-V": 11.78, "PBE0-D3(BJ)": 11.79, "r²SCAN-D4": 11.75, "B2GP-PLYP-D3(BJ)": 11.78, "CCSD(T)": 11.9}, {"member": "e⁻ + SiMe3(NEtMe) → SiMe3⁺ + NEtMe + 2 e⁻ (X = Me)", "ωB97M-V": 10.15, "PBE0-D3(BJ)": 10.04, "r²SCAN-D4": 9.95, "B2GP-PLYP-D3(BJ)": 10.18, "CCSD(T)": 10.36}, {"member": "e⁻ + SiF3(NEtMe) → SiF3⁺ + NEtMe + 2 e⁻ (X = F)", "ωB97M-V": 13.57, "PBE0-D3(BJ)": 13.53, "r²SCAN-D4": 13.4, "B2GP-PLYP-D3(BJ)": 13.59, "CCSD(T)": 13.66}, {"member": "e⁻ + SiCl3(NEtMe) → SiCl3⁺ + NEtMe + 2 e⁻ (X = Cl)", "ωB97M-V": 11.95, "PBE0-D3(BJ)": 11.88, "r²SCAN-D4": 11.73, "B2GP-PLYP-D3(BJ)": 11.98, "CCSD(T)": 12.08}, {"member": "e⁻ + Si(NMe2)3(NEtMe) → Si(NMe2)3⁺ + NEtMe + 2 e⁻ (X = NMe2, dimethylamido)", "ωB97M-V": 9.09, "PBE0-D3(BJ)": 8.96, "r²SCAN-D4": 8.81, "B2GP-PLYP-D3(BJ)": 9.0}, {"member": "e⁻ + Si(NEtMe)(OMe)3 → Si(OMe)3⁺ + NEtMe + 2 e⁻ (X = OMe, methoxo)", "ωB97M-V": 10.39, "PBE0-D3(BJ)": 10.31, "r²SCAN-D4": 10.19, "B2GP-PLYP-D3(BJ)": 10.32}], "agreement": {"margin": 0.05, "all methods": {"on_each_member's_sign": {"agree": 6, "disagree": 0}, "on_each_pair's_order": {"agree": 14, "disagree": 0, "too_close_to_tell": 1}}, "PBE0-D3(BJ) against ωB97M-V": {"on_each_member's_sign": {"agree": 6, "disagree": 0}, "on_each_pair's_order": {"agree": 15, "disagree": 0}, "mean_difference": -0.07, "mean_absolute_difference_as_percent_of_the_mean_size": 0.7, "mean_absolute_difference_in_changes_between_members_as_percent_of_their_mean_size": 3.2}, "r²SCAN-D4 against ωB97M-V": {"on_each_member's_sign": {"agree": 6, "disagree": 0}, "on_each_pair's_order": {"agree": 14, "disagree": 0, "too_close_to_tell": 1}, "mean_difference": -0.183, "mean_absolute_difference_as_percent_of_the_mean_size": 1.6, "mean_absolute_difference_in_changes_between_members_as_percent_of_their_mean_size": 4.8}, "B2GP-PLYP-D3(BJ) against ωB97M-V": {"on_each_member's_sign": {"agree": 6, "disagree": 0}, "on_each_pair's_order": {"agree": 15, "disagree": 0}, "mean_difference": -0.0133, "mean_absolute_difference_as_percent_of_the_mean_size": 0.4, "mean_absolute_difference_in_changes_between_members_as_percent_of_their_mean_size": 3.2}, "CCSD(T) against ωB97M-V": {"on_each_member's_sign": {"agree": 4, "disagree": 0}, "on_each_pair's_order": {"agree": 6, "disagree": 0}, "mean_difference": 0.138, "mean_absolute_difference_as_percent_of_the_mean_size": 1.2, "mean_absolute_difference_in_changes_between_members_as_percent_of_their_mean_size": 3.5}}}, {"quantity": "the threshold at 0 K of dissociative attachment, with the electron on what remains, in eV", "methods_and_checks": ["A threshold is the least energy that an electron has to bring for the parts at rest, with no barrier or resonance calculated, and a negative one means that the step gives out energy. Single points in PySCF, in a triple-zeta basis with diffuse functions (quadruple zeta for CCSD(T)), on ωB97X-D3(BJ) structures, with a shared spin–orbit shift and, unless the value is vertical, zero-point energy. A member may never have been made. Each ion has the lowest form that any start reached. Other isomers weren't searched for, and may lie lower. Thresholds of attachment aren't checked against measurements."], "members": [{"member": "e⁻ + SiH3(NEtMe) → SiH3⁻ + NEtMe (X = H)", "ωB97M-V": 2.36, "PBE0-D3(BJ)": 2.25, "r²SCAN-D4": 2.14, "B2GP-PLYP-D3(BJ)": 2.52, "CCSD(T)": 2.43}, {"member": "e⁻ + SiMe3(NEtMe) → SiMe3⁻ + NEtMe (X = Me)", "ωB97M-V": 3.18, "PBE0-D3(BJ)": 3.08, "r²SCAN-D4": 2.97, "B2GP-PLYP-D3(BJ)": 3.24, "CCSD(T)": 3.18}, {"member": "e⁻ + SiF3(NEtMe) → SiF3⁻ + NEtMe (X = F)", "ωB97M-V": 2.02, "PBE0-D3(BJ)": 2.01, "r²SCAN-D4": 1.99, "B2GP-PLYP-D3(BJ)": 2.18, "CCSD(T)": 2.2}, {"member": "e⁻ + SiCl3(NEtMe) → SiCl3⁻ + NEtMe (X = Cl)", "ωB97M-V": 1.17, "PBE0-D3(BJ)": 1.13, "r²SCAN-D4": 1.07, "B2GP-PLYP-D3(BJ)": 1.3, "CCSD(T)": 1.33}, {"member": "e⁻ + Si(NMe2)3(NEtMe) → Si(NMe2)3⁻ + NEtMe (X = NMe2, dimethylamido)", "ωB97M-V": 3.19, "PBE0-D3(BJ)": 3.08, "r²SCAN-D4": 2.93, "B2GP-PLYP-D3(BJ)": 3.27}, {"member": "e⁻ + Si(NEtMe)(OMe)3 → Si(OMe)3⁻ + NEtMe (X = OMe, methoxo)", "ωB97M-V": 2.9, "PBE0-D3(BJ)": 2.83, "r²SCAN-D4": 2.75, "B2GP-PLYP-D3(BJ)": 3.05}], "agreement": {"margin": 0.05, "all methods": {"on_each_member's_sign": {"agree": 6, "disagree": 0}, "on_each_pair's_order": {"agree": 14, "disagree": 0, "too_close_to_tell": 1}}, "PBE0-D3(BJ) against ωB97M-V": {"on_each_member's_sign": {"agree": 6, "disagree": 0}, "on_each_pair's_order": {"agree": 14, "disagree": 0, "too_close_to_tell": 1}, "mean_difference": -0.0733, "mean_absolute_difference_as_percent_of_the_mean_size": 3.0, "mean_absolute_difference_in_changes_between_members_as_percent_of_their_mean_size": 5.2}, "r²SCAN-D4 against ωB97M-V": {"on_each_member's_sign": {"agree": 6, "disagree": 0}, "on_each_pair's_order": {"agree": 14, "disagree": 0, "too_close_to_tell": 1}, "mean_difference": -0.162, "mean_absolute_difference_as_percent_of_the_mean_size": 6.5, "mean_absolute_difference_in_changes_between_members_as_percent_of_their_mean_size": 11.1}, "B2GP-PLYP-D3(BJ) against ωB97M-V": {"on_each_member's_sign": {"agree": 6, "disagree": 0}, "on_each_pair's_order": {"agree": 14, "disagree": 0, "too_close_to_tell": 1}, "mean_difference": 0.123, "mean_absolute_difference_as_percent_of_the_mean_size": 5.0, "mean_absolute_difference_in_changes_between_members_as_percent_of_their_mean_size": 5.4}, "CCSD(T) against ωB97M-V": {"on_each_member's_sign": {"agree": 4, "disagree": 0}, "on_each_pair's_order": {"agree": 6, "disagree": 0}, "mean_difference": 0.103, "mean_absolute_difference_as_percent_of_the_mean_size": 4.7, "mean_absolute_difference_in_changes_between_members_as_percent_of_their_mean_size": 9.9}}}]}